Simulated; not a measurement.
{"formula": "VMoO5", "space_group": "P4/n", "property": "relaxed structure and ground state", "method": {"name": "r²SCAN+D3", "program": "dft", "in_general": "The crystal is relaxed with density functional theory in a plane-wave PAW code, using r²SCAN+D3, with spin. That is r²SCAN, a meta-GGA functional, with the D3(BJ) correction for dispersion forces. DFT starts from a learned potential's guess (PET-MAD or PET-OMat) where that lies near the starting structure, and from the starting structure too where the guess goes far. A few collinear magnetic orders are tried wherever a moment survives, and the relaxation keeps the starting symmetry unless such an order lowers it. All this is at 0 K, for perfectly ordered crystals, without zero-point energy, spin–orbit coupling or a Hubbard U. D3 adds an attraction between pairs of atoms, whose strength goes by their elements and their numbers of neighbours. It is used with Becke–Johnson damping and without its three-body term. D4 has one, but its pair terms differ too, since they depend on charges and have other fitted numbers. In the binding between layers, chains or molecules, that difference outweighed the triples in about half of 38 crystals that we compared. For some elements the pairs' strength can change abruptly with the number of neighbours, which put steps of up to 75 meV per atom in the energies of their measured crystals as we scaled the cells. Such steps turned up with Cr, Mn, Fe, Co, Ni, Ge, Mo, Tc, Ru, Pd, In, Sn, W, Re, Tl and Pb, though seldom with some of them."}, "notes": ["The dispersion term of r²SCAN+D3 can change abruptly with an atom's number of neighbours. As we scaled measured crystals' cells, this put steps of up to 13 meV per atom in the energies of some with Mo. We didn't check this crystal or its elements' references for such a step. One could make its cell and energy wrong."], "caution": "Some of these results are doubtful; see the notes after them.", "structure": {"origin_choice": 2, "cell": {"a": 6.549, "c": 4.219}, "sites": [["V", "2c", 0.25, 0.25, 0.3431], ["Mo", "2a", 0.25, 0.75, 0], ["O", "2c", 0.25, 0.25, 0.7219], ["O", "8g", 0.0353, 0.7, 0.7594]], "relaxed_in": "r²SCAN+D3", "starting_structure": "a measured one from the Crystallography Open Database", "before_relaxation": {"space_group": "P4/n", "origin_choice": 2, "cell": {"a": 6.608, "c": 4.265}, "sites": [["V", "2c", 0.25, 0.25, 0.3395], ["Mo", "2a", 0.25, 0.75, 0], ["O", "2c", 0.25, 0.25, 0.7327], ["O", "8g", 0.0377, 0.7034, 0.7597]]}}, "values": {"volume_Å3_per_atom": 12.93, "density_g_per_cm3": 4.16, "formation_energy_eV_per_atom": -2.315, "band_gap_eV": 1.25, "least_direct_gap_eV": 1.25, "magnetic_order": "antiferromagnetic", "net_spin_moment_μB_per_formula_unit": 0.0, "largest_atomic_spin_moment_μB": 0.61}, "measured": ["Measured at an unlisted temperature: a = 6.608 Å and c = 4.265 Å (Acta Chemica Scandinavica 20, 722, 1966; COD 1535988). The relaxed volume is 2.8% smaller. In the measured cell, the relaxed fractional coordinates put every atom within 0.05 Å of its measured place."], "notes_on_the_results": {"notes": ["Relaxed VMoO₅: space group P4/n, 14 atoms in the primitive cell, 12.93 Å³ per atom, 4.16 g/cm³", "Neighbours: V has 5 O (1 at 1.60 and 4 at 1.95 Å) [VO₅ square pyramid; 1 more O at 2.62 Å]. Mo has 4 O at 1.76 Å [MoO₄ tetrahedron]. O1 has 1 V at 1.60 Å. O2 has 1 Mo at 1.76 Å and 1 V at 1.95 Å (Mo–O–V 150°). The shortest V–Mo distance is 3.58 Å.", "The strongest bonds, judged by their lengths, form layers, and the shortest contact between those is V–O at 2.62 Å. The longer bonds between the layers would make it count as three-dimensional if all were about 0.1 Å shorter, so calling it layered says little about how firmly the layers hold.", "DFT ends in this structure both from the starting structure and from a learned potential's guess.", "Formation energy: −2.315 eV per atom, from bcc V (space group Im-3m), bcc Mo (space group Im-3m) and O₂ molecules.", "D3's coefficients for Mo aren't steady in this crystal. As its lengths go from 85% to 102%, their change moves D3's energy by 18.8 meV per atom, by the program s-dftd3. In our tests of HSE06+D3, crystals in which it moved by over 8 meV per atom typically came out 2% larger in volume than in r²SCAN+rVV10, and others 3% smaller. So this cell and its energy may be false.", "Magnetism: antiferromagnetic, with no net moment. Spins are parallel out to 4.22 Å, and opposed in all of the V–V pairs at 4.82 Å and in all at 5.46 Å. The spins form alternating (100) layers, 3.3 Å apart. The moments within atomic spheres, whose radii are about 0.4 of each atom's shortest bond and so grow with it, are V ±0.61, O1 ±0.10 μB.", "This is the lowest state found from nine collinear starts. On the structure relaxed from parallel spins, rougher runs with fewer k-points give the states these energies in meV per V, by the share of V–V pairs that are opposed: all at 4.21 Å, none at 4.81 Å and none at 6.53 Å, −20; this order (none at 4.21 Å, all at 4.81 Å and none at 6.53 Å), −20; none at 4.21 Å, half at 4.81 Å and half at 6.53 Å, −10.2; all at 4.21 Å, half at 4.81 Å and half at 6.53 Å, −10.0; parallel, 0. With each relaxed and with the full k-points, this state lies 22 meV per V below parallel spins. The order that is lowest in the list has no final run to set against this one, so the pattern of the opposed spins is in doubt. The list leaves out further states, from −9.4 up.", "Band gap (r²SCAN+D3): 1.25 eV, direct, at M. The valence bands are as high at a point near k = (0.5, 0.5, 0.17), to within 0.01 eV. Here k is in the reciprocal axes of the conventional cell."], "on_the_method": {"caveats": ["The order that is lowest in the list has no final run to set against this one, so the pattern of the opposed spins is in doubt.", "D3's coefficients for Mo aren't steady in this crystal. As its lengths go from 85% to 102%, their change moves D3's energy by 18.8 meV per atom, by the program s-dftd3. In our tests of HSE06+D3, crystals in which it moved by over 8 meV per atom typically came out 2% larger in volume than in r²SCAN+rVV10, and others 3% smaller. So this cell and its energy may be false.", "D3's coefficients change steeply with this crystal's size, which may have given it a false cell, energy, modulus or magnetic order."]}}, "run_times": {"this_calculation": ["r²SCAN+D3 single point, 11 runs: from 4 s (14 atoms, 72 k-points, light settings) to 38 s (14 atoms, 192 k-points, spin-polarised) on 4 vCPUs, summing to 3.1 min.", "r²SCAN+D3 single point, 4 runs (28 atoms, 32 k-points, spin-polarised, light settings): 6 to 21 s each on 16 vCPUs, summing to 44 s.", "r²SCAN+D3 relaxation, 5 runs (14 atoms): from 7 s (192 k-points, 3 steps) to 18 s (90 k-points, spin-polarised, 9 steps) on 16 vCPUs (AMD EPYC), summing to 51 s.", "r²SCAN+D3 single point with band energies, 3 runs (14 atoms, 192 k-points, spin-polarised): from 10 s (bands at 16 k-points) to 17 s (bands at 70 k-points) on 16 vCPUs (AMD EPYC), summing to 37 s.", "s-dftd3, D3 dispersion energies at several volumes (14 atoms): 1 s on 4 vCPUs (Intel Xeon).", "Together these used 48 vCPU-minutes."]}}